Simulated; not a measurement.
{"series": "on bare Pt(111): WCl₅ loses one Cl after another, the first as it arrives from the gas", "what_changes": "the number of ligands already lost", "about": "These values are gathered from the members' own records, and the series may have further members that aren't given here. A pair of members is compared in the methods that have both. The methods disagree on it if two put it in opposite orders, each by more than any stated margin, and it's otherwise too close to tell if one is within that margin. Signs are counted likewise. A percentage is null where the mean size is within the margin. Agreement between methods doesn't show that they're right.", "quantities": [{"quantity": "the barrier from the lowest earlier minimum on the surface to the saddle, in eV", "methods_and_checks": [{"for": ["0"], "about": "Plane-wave PAW DFT on slabs in the DFT code, with no zero-point terms. A learned potential proposed the structures, r²SCAN+rVV10 converged them, and any other method is a single point on those. This sort of step missed our check against measurements. Against 10 barriers from the gas to the dissociation of H₂, CH₄ and NH₃ on elemental metals, derived from experiments, r²SCAN+rVV10 was off by 0.34 eV on average (55% of their mean size), and too low in 9. Of 24 differences over 0.3 eV between those cases, r²SCAN+rVV10 had the right sign in 24, and was off by 0.26 eV (35%) on average. Most of the references are for a rigid face, where ours relaxes. That of H₂ on Ru is on the way in from the gas, where ours is a later saddle. No precursor was checked. RPBE has no dispersion term, so can put a state that dispersion binds, as it does a large adsorbed molecule, far too high. The methods' agreement is therefore also counted without it."}, {"for": ["1"], "about": "Plane-wave PAW DFT on slabs in the DFT code, with no zero-point terms. A learned potential proposed the structures, r²SCAN+rVV10 converged them, and any other method is a single point on those. This sort of step hasn't been checked against measurements. Where 17 of our saddles' energies from the gas were set against experiments, mostly for small molecules on silicon and metals, r²SCAN+rVV10 was off by 0.38 eV on average (70% of their mean size), and too low in 16. On the same structures the error was 0.30 eV (55%) in rev-vdW-DF2, 0.28 eV (51%) in RPBE. RPBE has no dispersion term, so can put a state that dispersion binds, as it does a large adsorbed molecule, far too high. The methods' agreement is therefore also counted without it."}], "members": [{"member": "0", "note": "Its own record lists a doubt.", "r²SCAN+rVV10": 0.24, "rev-vdW-DF2": 0.09, "RPBE": 0.11}, {"member": "1", "note": "Its own record lists a doubt.", "r²SCAN+rVV10": 0.14, "rev-vdW-DF2": 0.18, "RPBE": 0.07}], "agreement": {"margin": 0.03, "all methods but RPBE": {"on_each_member's_sign": {"agree": 2, "disagree": 0}, "on_each_pair's_order": {"agree": 0, "disagree": 1}}, "all methods": {"on_each_member's_sign": {"agree": 2, "disagree": 0}, "on_each_pair's_order": {"agree": 0, "disagree": 1}}, "rev-vdW-DF2 against r²SCAN+rVV10": {"on_each_member's_sign": {"agree": 2, "disagree": 0}, "on_each_pair's_order": {"agree": 0, "disagree": 1}, "mean_difference": -0.055, "mean_absolute_difference_as_percent_of_the_mean_size": 50.0, "mean_absolute_difference_in_changes_between_members_as_percent_of_their_mean_size": 190.0}, "RPBE against r²SCAN+rVV10": {"on_each_member's_sign": {"agree": 2, "disagree": 0}, "on_each_pair's_order": {"agree": 1, "disagree": 0}, "mean_difference": -0.1, "mean_absolute_difference_as_percent_of_the_mean_size": 52.6, "mean_absolute_difference_in_changes_between_members_as_percent_of_their_mean_size": 60.0}}}, {"quantity": "the largest rise on the whole way from the reactants to the products, any desorption included, in eV", "methods_and_checks": [{"for": ["0"], "about": "Plane-wave PAW DFT on slabs in the DFT code, with no zero-point terms. A learned potential proposed the structures, r²SCAN+rVV10 converged them, and any other method is a single point on those. This sort of step missed our check against measurements. Against 10 barriers from the gas to the dissociation of H₂, CH₄ and NH₃ on elemental metals, derived from experiments, r²SCAN+rVV10 was off by 0.34 eV on average (55% of their mean size), and too low in 9. Of 24 differences over 0.3 eV between those cases, r²SCAN+rVV10 had the right sign in 24, and was off by 0.26 eV (35%) on average. Most of the references are for a rigid face, where ours relaxes. That of H₂ on Ru is on the way in from the gas, where ours is a later saddle. No precursor was checked. RPBE has no dispersion term, so can put a state that dispersion binds, as it does a large adsorbed molecule, far too high. The methods' agreement is therefore also counted without it."}, {"for": ["1"], "about": "Plane-wave PAW DFT on slabs in the DFT code, with no zero-point terms. A learned potential proposed the structures, r²SCAN+rVV10 converged them, and any other method is a single point on those. This sort of step hasn't been checked against measurements. Where 17 of our saddles' energies from the gas were set against experiments, mostly for small molecules on silicon and metals, r²SCAN+rVV10 was off by 0.38 eV on average (70% of their mean size), and too low in 16. On the same structures the error was 0.30 eV (55%) in rev-vdW-DF2, 0.28 eV (51%) in RPBE. RPBE has no dispersion term, so can put a state that dispersion binds, as it does a large adsorbed molecule, far too high. The methods' agreement is therefore also counted without it."}], "members": [{"member": "0", "note": "Its own record lists a doubt.", "r²SCAN+rVV10": 0.24, "rev-vdW-DF2": 0.09, "RPBE": 0.11}, {"member": "1", "note": "Its own record lists a doubt.", "r²SCAN+rVV10": 0.14, "rev-vdW-DF2": 0.18, "RPBE": 0.07}], "agreement": {"margin": 0.03, "all methods but RPBE": {"on_each_member's_sign": {"agree": 2, "disagree": 0}, "on_each_pair's_order": {"agree": 0, "disagree": 1}}, "all methods": {"on_each_member's_sign": {"agree": 2, "disagree": 0}, "on_each_pair's_order": {"agree": 0, "disagree": 1}}, "rev-vdW-DF2 against r²SCAN+rVV10": {"on_each_member's_sign": {"agree": 2, "disagree": 0}, "on_each_pair's_order": {"agree": 0, "disagree": 1}, "mean_difference": -0.055, "mean_absolute_difference_as_percent_of_the_mean_size": 50.0, "mean_absolute_difference_in_changes_between_members_as_percent_of_their_mean_size": 190.0}, "RPBE against r²SCAN+rVV10": {"on_each_member's_sign": {"agree": 2, "disagree": 0}, "on_each_pair's_order": {"agree": 1, "disagree": 0}, "mean_difference": -0.1, "mean_absolute_difference_as_percent_of_the_mean_size": 52.6, "mean_absolute_difference_in_changes_between_members_as_percent_of_their_mean_size": 60.0}}}, {"quantity": "the reaction energy, in eV", "methods_and_checks": [{"for": ["0"], "about": "Plane-wave PAW DFT on slabs in the DFT code, with no zero-point terms. A learned potential proposed the structures, r²SCAN+rVV10 converged them, and any other method is a single point on those. This sort of step missed our check against measurements. Against 10 barriers from the gas to the dissociation of H₂, CH₄ and NH₃ on elemental metals, derived from experiments, r²SCAN+rVV10 was off by 0.34 eV on average (55% of their mean size), and too low in 9. Of 24 differences over 0.3 eV between those cases, r²SCAN+rVV10 had the right sign in 24, and was off by 0.26 eV (35%) on average. Most of the references are for a rigid face, where ours relaxes. That of H₂ on Ru is on the way in from the gas, where ours is a later saddle. No precursor was checked. RPBE has no dispersion term, so can put a state that dispersion binds, as it does a large adsorbed molecule, far too high. The methods' agreement is therefore also counted without it."}, {"for": ["1"], "about": "Plane-wave PAW DFT on slabs in the DFT code, with no zero-point terms. A learned potential proposed the structures, r²SCAN+rVV10 converged them, and any other method is a single point on those. This sort of step hasn't been checked against measurements. Where 17 of our saddles' energies from the gas were set against experiments, mostly for small molecules on silicon and metals, r²SCAN+rVV10 was off by 0.38 eV on average (70% of their mean size), and too low in 16. On the same structures the error was 0.30 eV (55%) in rev-vdW-DF2, 0.28 eV (51%) in RPBE. RPBE has no dispersion term, so can put a state that dispersion binds, as it does a large adsorbed molecule, far too high. The methods' agreement is therefore also counted without it."}], "members": [{"member": "0", "note": "Its own record lists a doubt.", "r²SCAN+rVV10": -3.44, "rev-vdW-DF2": -2.92, "RPBE": -0.78}, {"member": "1", "note": "Its own record lists a doubt.", "r²SCAN+rVV10": -0.08, "rev-vdW-DF2": 0.05, "RPBE": -0.01}], "agreement": {"margin": 0.03, "all methods but RPBE": {"on_each_member's_sign": {"agree": 1, "disagree": 1}, "on_each_pair's_order": {"agree": 1, "disagree": 0}}, "all methods": {"on_each_member's_sign": {"agree": 1, "disagree": 1}, "on_each_pair's_order": {"agree": 1, "disagree": 0}}, "rev-vdW-DF2 against r²SCAN+rVV10": {"on_each_member's_sign": {"agree": 1, "disagree": 1}, "on_each_pair's_order": {"agree": 1, "disagree": 0}, "mean_difference": 0.325, "mean_absolute_difference_as_percent_of_the_mean_size": 18.5, "mean_absolute_difference_in_changes_between_members_as_percent_of_their_mean_size": 11.6}, "RPBE against r²SCAN+rVV10": {"on_each_member's_sign": {"agree": 1, "disagree": 0, "too_close_to_tell": 1}, "on_each_pair's_order": {"agree": 1, "disagree": 0}, "mean_difference": 1.36, "mean_absolute_difference_as_percent_of_the_mean_size": 77.6, "mean_absolute_difference_in_changes_between_members_as_percent_of_their_mean_size": 77.1}}}]}